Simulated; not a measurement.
{"formula": "CsZnGaBr4", "space_group": "P2_1/m", "property": "electric field gradients and quadrupole couplings", "method": {"name": "r²SCAN+rVV10", "program": "dft", "known_error": "In our tests on 74 crystals, 83 quadrupole couplings of various elements lay typically 10% from the measured ones, and within 25% four times in five, though small ones can be far off."}, "notes": ["The gradients are for atoms at rest. Vzz is the tensor's principal value of largest size. A coupling is the size of eQVzz/h, for the isotope's tabulated quadrupole moment Q (Stone, IAEA, INDC(NDS)-0833, 2021). A site's number counts its element's sites in the structure's order.", "The remaining notes are on the crystal's structure and ground state.", "The gap of a halide in r²SCAN+rVV10 is typically 25 to 35% too narrow, by our tests."], "caution": "Some of these results are doubtful; see the notes after them.", "values": {"sites": {"Cs": {"Vzz_1e21_V_per_m2": 1.99, "asymmetry": 0.03, "isotope": "133Cs", "quadrupole_coupling_size_MHz": 0.165, "highest_NQR_line_MHz": 0.035}, "Zn": {"Vzz_1e21_V_per_m2": -1.6, "asymmetry": 0.62, "isotope": "67Zn", "quadrupole_coupling_size_MHz": 4.73, "highest_NQR_line_MHz": 1.33}, "Ga": {"Vzz_1e21_V_per_m2": -1.92, "asymmetry": 0.96, "isotope": "69Ga", "quadrupole_coupling_size_MHz": 7.95, "highest_NQR_line_MHz": 4.54}, "Br1": {"Vzz_1e21_V_per_m2": 24.2, "asymmetry": 0.05, "Vzz_axis": "towards a neighbouring Zn", "isotope": "79Br", "quadrupole_coupling_size_MHz": 180, "highest_NQR_line_MHz": 90.2}, "Br2": {"Vzz_1e21_V_per_m2": 18.2, "asymmetry": 0.94, "Vzz_axis": "towards a neighbouring Zn", "isotope": "79Br", "quadrupole_coupling_size_MHz": 136, "highest_NQR_line_MHz": 77.5}, "Br3": {"Vzz_1e21_V_per_m2": 17.6, "asymmetry": 0.83, "Vzz_axis": "towards a neighbouring Zn", "isotope": "79Br", "quadrupole_coupling_size_MHz": 131, "highest_NQR_line_MHz": 72.8}}}, "structure": {"cell": {"a": 6.336, "b": 7.485, "c": 10.572, "beta": 115.05}, "sites": [["Cs", "2e", 0.1864, 0.25, 0.4144], ["Zn", "2e", 0.6782, 0.25, 0.8004], ["Ga", "2e", 0.3493, 0.25, 1.013], ["Br", "2e", 0.8568, 0.25, 0.6425], ["Br", "2e", 0.9186, 0.25, 0.0471], ["Br", "4f", 0.5628, 0.0147, 0.2537]], "relaxed_in": "r²SCAN+rVV10", "starting_structure": "a calculated one from the Alexandria database"}, "ground_state": {"method": "r²SCAN+rVV10", "program": "dft", "energy_above_hull_meV_per_atom": 53, "magnetic_order": "none"}, "notes_on_the_results": {"notes": ["By Löwdin's projections, Br1's p orbital along the axis of Vzz holds 1.75 electrons, and the two across it 1.89 each on average; Br2's p orbital along the axis of Vzz holds 1.75 electrons, and the two across it 1.85 each on average; Br3's p orbital along the axis of Vzz holds 1.76 electrons, and the two across it 1.84 each on average. These counts move charge from anions to cations, so they compare only between sites with like neighbours, and to about 0.03 electron. In our tests an imbalance of under 0.2 electron followed the gradient poorly.", "Where the asymmetry is near 1, Vzz's sign and axis say little.", "The remaining notes are on the crystal's structure and ground state.", "The crystal's relaxation moved far from the starting structure."]}, "run_times": {"this_property": ["r²SCAN+rVV10 single point with electric field gradients (14 atoms, 90 k-points): 6 s on 16 vCPUs (AMD EPYC).", "r²SCAN+rVV10 single point (14 atoms, 90 k-points): 21 s on 16 vCPUs (Intel Xeon).", "Together these used 7.2 vCPU-minutes."]}}